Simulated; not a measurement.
{"formula": "SrAg2ScF8", "space_group": "P-1", "property": "dielectric response", "method": {"name": "PBEsol+U (U = 5 eV on Ag) perturbation theory, at 0 K, in its magnetic order and averaged over that order's domains", "program": "dft", "known_error": "In our tests of PBEsol on magnetic insulators, nearly all with a U, the electronic permittivity was typically 17% above the measured one (17 crystals, whose mean errors ran from 5 to 40%), and the static one typically 15% off, mostly too high, and at worst by about 43% (19, many measured at room temperature), but no tested crystal had a moment on a 4d or 5d metal."}, "notes": ["The remaining notes are on the crystal's structure and ground state.", "r²SCAN can choose the wrong magnetic order, or give one to a crystal that really has none."], "caution": "Some of these results are doubtful; see the notes after them.", "values": {"static_permittivity": null, "electronic_permittivity": null, "ionic_permittivity": null, "refractive_index": null, "principal_refractive_indices": null, "birefringence": null, "reflectance_below_the_gap": null, "electronic_polarisability_Å3_per_formula_unit": null, "static_permittivity_tensor": null, "electronic_permittivity_tensor": null, "born_charges_e": null, "infrared_active_frequencies_cm-1": null, "permittivity_that_each_adds": null, "other_optical_frequencies_cm-1": null, "highest_polar_longitudinal_frequency_cm-1": null}, "structure": {"cell": {"a": 4.282, "b": 5.443, "c": 7.325, "alpha": 91.36, "beta": 89.89, "gamma": 95.05}, "sites": [["Ag", "2i", 0.4892, 0.4977, 0.744], ["Sr", "1a", 0, 0, 0], ["Sc", "1b", 0, 0, 0.5], ["F", "2i", 0.0722, 0.7738, 0.2818], ["F", "2i", 0.0707, 0.7727, 0.7096], ["F", "2i", 0.4171, 0.2258, 0.5052], ["F", "2i", 0.4967, 0.2609, 0.0057]], "relaxed_in": "r²SCAN", "starting_structure": "a calculated one from the Alexandria database"}, "ground_state": {"method": "r²SCAN", "program": "dft", "energy_above_hull_meV_per_atom": 63, "magnetic_order": "antiferromagnetic", "kind_of_order_is_decided_in_this_method": false}, "notes_on_the_results": {"notes": ["In r²SCAN the gap is under 0.3 eV, so the crystal was relaxed again in PBEsol+U, with a U of 5 eV on Ag. These results are for that crystal, and the structure that is given is the one from which it began. The new cell is 1.3% larger, with the space group P2/m, and its gap on the k-mesh is 0.22 eV. Any axes, sites and symmetries in these results are that group's.", "The numbers that follow are only as calculated, and are too unsure to count as results. In PBEsol+U the least direct gap is only 0.29 eV, under our limit of 0.3 eV, below which the response to a field may not be converged.", "Electronic permittivity ε∞, with the ions held: 19.72 along b, and from 2.64 to 3.16 in the plane of a and c, with a mean of 8.51. Well below the gap and above the vibrations, the mean gives a refractive index of 2.917, and the birefringence is 2.816. The least direct gap is only 0.29 eV in PBEsol+U, whose gaps are usually too narrow, so the electronic permittivity and the figures that grow with it may be too large. In our tests r²SCAN's ε∞ was 7% above measurement in GaAs, but 29% in Cu₂O, whose band edge has d states.", "Born charges in e, as means over directions, with their range over an element's sites: Ag +1.51, Sr +2.07, Sc +4.78, F −3.06 to +1.09.", "The static permittivity is too unsure to count as a result. A vibration at Γ is imaginary, at 346i cm⁻¹, so in PBEsol+U the crystal would distort, unless zero-point motion or heat holds it. The ions' response holds only at a minimum. Moving the atoms along the vibration at 346i cm⁻¹ would lower the space group to P2. From the electrons and the real vibrations alone, the static permittivity would be 24.9 along b, and from 7.29 to 18.9 in the plane of a and c, with a mean of 17.0. That leaves out a polar vibration that came out imaginary or at zero, so a real crystal's value may be far higher for a field along that vibration's dipole.", "Optical vibrations at Γ, without the longitudinal shift, run from 346i to 480 cm⁻¹, and number 33. Other imaginary ones lie at 31i cm⁻¹. The lowest optical vibration's kinetic energy is 100% F, and the highest one's 100% F. With the field that a long polar wave brings, the highest frequency in any direction is 510 cm⁻¹, and that vibration's kinetic energy is 53% F and 44% Sc.", "The remaining notes are on the crystal's structure and ground state.", "The magnetic order is undecided, since the lowest states are too close to rank with confidence.", "The gap depends on the order: in r²SCAN and on the same k-points, another state, with a net moment of 1.0 μB per formula unit, has a gap that is 0.11 eV narrower.", "Without a U, the gap in r²SCAN of a compound with moments on an open d shell can be several times too narrow."]}, "run_times": {"this_property": ["PBEsol+U single point, 3 runs (24 atoms, spin-polarised): from 16 s (32 k-points) to 38 s (128 k-points) on 16 vCPUs (Intel Xeon), summing to 75 s.", "PBEsol+U single point, 2 runs (24 atoms, 16 k-points, spin-polarised, light settings): 20 to 21 s each on 4 vCPUs (Intel Xeon).", "PBEsol+U search for the lowest filling of the orbitals, 2 runs (24 atoms, 8 k-points, spin-polarised, light settings): 22 to 24 s each on 4 vCPUs (Intel Xeon).", "PBEsol+U relaxation, 2 runs (24 atoms, spin-polarised): 72 s (112 k-points, 2 steps) and 83 s (60 k-points, 12 steps) on 16 vCPUs (Intel Xeon).", "PBEsol+U single point with band energies, 2 runs (24 atoms, 112 k-points, spin-polarised): 31 s (bands at 14 k-points) and 69 s (bands at 165 k-points) on 16 vCPUs (Intel Xeon).", "PBEsol+U DFPT Γ-point phonons, permittivity and Born charges with their ground state (24 atoms, 112 k-points, spin-polarised): 1.7 h on 32 vCPUs (Intel Xeon).", "Together these used 57 vCPU-hours."]}}